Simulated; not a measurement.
{"formula": "Sc7GeS5", "space_group": "Cmcm", "property": "plasma frequency and Fermi velocity", "method": {"name": "r²SCAN", "program": "The DFT code and BoltzTraP2 26.3.1", "known_error": "In our tests on 28 metals, its plasma frequencies missed the measured ones by 13% in the median and were mostly too high, most of all in the magnets Fe and FeSn, at 1.7 and 2.6 times the measured."}, "notes": ["BoltzTraP2 interpolated the bands from 1544 irreducible k-points. The sums over the Fermi surface are at 300 K, without spin–orbit coupling. The plasma frequency is Drude's, unscreened. All electrons are taken to have one mean free path λ, which isn't calculated. Correlations that make electrons heavier are left out."], "values": {"plasma_frequency_eV": 2.4, "rms_fermi_velocity_1e5_m_per_s": 2.64, "resistivity_times_mean_free_path_1e-16_ohm_m2": 24.6, "lowest_plasma_frequency_eV": 1.91, "highest_plasma_frequency_eV": 2.66, "resistivity_times_mean_free_path_along_best_axis_1e-16_ohm_m2": 20.5, "resistivity_times_mean_free_path_along_worst_axis_1e-16_ohm_m2": 34.1}, "structure": {"cell": {"a": 3.707, "b": 12.062, "c": 21.574}, "sites": [["Sc", "4c", 0, 0.4677, 0.25], ["Sc", "8f", 0, 0.094, 0.6148], ["Sc", "8f", 0, 0.1837, 0.1783], ["Sc", "8f", 0, 0.3606, 0.537], ["Ge", "4c", 0, 0.8047, 0.25], ["S", "4a", 0, 0, 0], ["S", "8f", 0, 0.2749, 0.0726], ["S", "8f", 0, 0.4526, 0.6429]], "relaxed_in": "r²SCAN", "starting_structure": "a calculated one from the Alexandria database"}, "ground_state": {"method": "r²SCAN", "program": "dft", "energy_above_hull_meV_per_atom": 15, "magnetic_order": "none"}, "notes_on_the_results": {"notes": ["The plasma frequency is 2.66 eV along a, 2.56 along b and 1.91 along c, with a root mean square of 2.40. On their own k-mesh, these sums have 0.59 states per eV and atom at the Fermi level.", "The resistivity times λ is 20.5 × 10⁻¹⁶ Ω m² along a, 22.8 along b and 34.1 along c, with a harmonic mean of 24.6."]}, "run_times": {"this_property": ["r²SCAN single point with band energies, 10 runs (26 atoms, 96 k-points): from 24 s (bands at 54 k-points) to 2.4 min (bands at 772 k-points) on 16 vCPUs (AMD EPYC), summing to 15 min.", "BoltzTraP2, band interpolation and Boltzmann transport, 5 runs (26 atoms, 13 bands): from 4 s (54 irreducible k-points) to 23 s (1,544 irreducible k-points) on 4 vCPUs (AMD EPYC), summing to 43 s.", "Together these used 4.1 vCPU-hours."]}}